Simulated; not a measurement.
{"material": "amorphous Si₁O₀.₈N₀.₈ on monolayer WS₂", "family": "amorphous insulators on monolayer channels", "design": {"channel": "WS2", "host": "Si", "guest": null, "share": 0.5, "nitrogen": 0.5}, "what": "one periodic stack of amorphous Si₁O₀.₈N₀.₈ and monolayer WS₂, with two interfaces", "formula": "W12H8N44O44S24Si53", "method": "A stack is periodic, with one perfect trigonal prismatic sheet of 12 formula units between the two faces of a film of the insulator. The film was melted and quenched alone by the learned potential PET-MAD, with every mass set to 25 u, and four hydrogens on each face, which extra anions balance (two H₂O in an oxide). Restraints kept it within 21 Å, the anions apart, and each hydrogen on an anion near its face. That potential, with D3's dispersion, laid the sheet on the film and set the stack's height. Then r²SCAN+rVV10 relaxed its atoms for up to about eight steps at Γ, and r²SCAN at one other k-point lined up the sheet and the film's middle by the potentials at their atoms. The insulator's edges are medians over 5 cells of the glass alone, which PET-MAD quenched and r²SCAN relaxed. They are from PBE0 with 1/ε∞ of exact exchange, in one snapshot of PET-MAD's zero-point and 300 K vibrations. The sheet is cut from the 2H crystal, as r²SCAN+rVV10 relaxes that. Its edges are the free sheet's in HSE06, each moved as spin–orbit coupling moves r²SCAN's. The code is our DFT code, but for the crystal, the spin–orbit shifts and the glass's ε∞, which are VASP's.", "check_against_measurements": {"summary": "This method failed its check, against 20 barriers for holes by photoemission on MoS₂ and WS₂ of one or more layers. A change of insulator was 1.31 eV off (root mean square), where 0.5 was allowed and predicting no change gives 1.28. The values were 1.0 eV off, and the worst, one each of TiO₂ and ZnO, 2.5 eV. Three changes of channel on silica were 0.95 eV off, against 0.57. Six conduction edges by internal photoemission were from 0.4 eV too low to 1.4 eV too high. These figures are from before hydrogen was tethered to the anions in the melt. The channel's gap, which the barrier for electrons subtracts, is unchecked, as are the density, the permittivity and the bonds.", "properties": {}}, "caveats": ["The barriers rest on the dipoles of the film's faces, which the potential and the assumed amount of hydrogen set, and the standard errors leave that out. The potential feels no long-range field, and nothing keeps a film unpolarised. So a stack's barriers are for the film's middle, between faces whose own can differ by 2 eV. An insulator that is grown on a sheet may meet it quite differently, and its screening of the sheet's gap isn't included.", "A stack has a gap if r²SCAN gives it over 0.3 eV at its one k-point. The others are averaged in, and the mean is unsound if they are the majority.", "By our own rule, a cell is partly crystallised if its cations' strongest Bragg peak is over half a perfect crystal's. Glassy ones have 0.15 to 0.4 of it, and some lie between.", "The hybrid's gaps of these glasses can miss those of real films by about 2 eV either way. Silica's is 9.9 eV against a measured 8.9 (Afanas'ev and Stesmans, 2000).", "The quick quench leaves defects in some films, such as molecules of water, or silicon with under four anions."], "against_photoemission": "This very pair wasn't compared. In the check's SiO₂ on monolayer WS₂, the barrier for holes is 0.97 eV above one group's measured value. In the check's SiO₂ on multilayer WS₂, the insulator's conduction edge over the channel's valence edge is 0.59 eV above one group's measured value, and the barrier for holes is 0.85 eV above one group's measured value. Nitrogen moves the valence edge, and this design may miss by another amount.", "this_stack": {"electron_barrier_ev": 2.384, "hole_barrier_ev": 1.953, "r2scan_gap_at_one_k_point_ev": 0.948}, "mean_of_all_stacks": {"electron_barrier_ev": 2.392, "hole_barrier_ev": 1.946, "percent_with_a_gap": 81.25}, "partly_crystallised": false, "strongest_bragg_peak_of_the_cations": 0.217, "closest_pair_across_without_hydrogen": {"atoms": "S–N", "angstrom": 1.62}, "hydrogens_on_no_anion": 0, "oxygens_with_two_or_more_hydrogens": 0, "silicons_with_under_four_anions": 6, "quench_ps": 13.8, "structure_from_learned_potential": {"lattice_angstrom": [[10.97, 0.0, 0.0], [-5.485, 9.5, 0.0], [0.0, 0.0, 27.289]], "sites_fractional": [["W", 0.161, 0.6513, 0.0494], ["S", 0.8283, 0.3152, 0.9934], ["S", 0.8279, 0.3206, 0.1082], ["W", 0.3254, 0.9865, 0.0509], ["S", 0.9921, 0.6344, 0.9901], ["S", 0.9938, 0.6514, 0.106], ["W", 0.1612, 0.1537, 0.0519], ["S", 0.8283, 0.822, 0.9938], ["S", 0.8308, 0.8207, 0.1088], ["W", 0.3296, 0.4874, 0.0519], ["S", 0.9949, 0.152, 0.9946], ["S", 0.9947, 0.1545, 0.1094], ["W", 0.4945, 0.8215, 0.0512], ["S", 0.1647, 0.4844, 0.9941], ["S", 0.1613, 0.4883, 0.1081], ["W", 0.4947, 0.3212, 0.052], ["S", 0.1598, 0.9867, 0.9936], ["S", 0.1574, 0.9838, 0.1083], ["W", 0.664, 0.6559, 0.0511], ["S", 0.3285, 0.321, 0.9948], ["S", 0.3283, 0.3218, 0.1095], ["W", 0.8277, 0.9871, 0.0521], ["S", 0.495, 0.6549, 0.9941], ["S", 0.4981, 0.6562, 0.1076], ["W", 0.6604, 0.1522, 0.0511], ["S", 0.328, 0.8213, 0.9932], ["S", 0.325, 0.8201, 0.1073], ["W", 0.8266, 0.4838, 0.0497], ["S", 0.4934, 0.1543, 0.9946], ["S", 0.4936, 0.1529, 0.1087], ["W", 0.9935, 0.8184, 0.0498], ["S", 0.6593, 0.4879, 0.9942], ["S", 0.6642, 0.4892, 0.1085], ["W", 0.9954, 0.3192, 0.0512], ["S", 0.6612, 0.9858, 0.9942], ["S", 0.6599, 0.9869, 0.1091], ["N", 0.825, 0.6655, 0.8885], ["Si", 0.5811, 0.5316, 0.5738], ["O", 0.6248, 0.4106, 0.2927], ["N", 0.2888, 0.8636, 0.5309], ["O", 0.5024, 0.5558, 0.2248], ["N", 0.9752, 0.3305, 0.3051], ["N", 0.1417, 0.5778, 0.8013], ["O", 0.4555, 0.0564, 0.8105], ["N", 0.6836, 0.5571, 0.5262], ["O", 0.8815, 0.8158, 0.7977], ["N", 0.4515, 0.198, 0.5172], ["N", 0.4172, 0.5196, 0.5641], ["N", 0.3253, 0.8717, 0.2822], ["O", 0.9148, 0.4306, 0.4912], ["Si", 0.3378, 0.4432, 0.7209], ["Si", 0.3238, 0.7884, 0.6694], ["N", 0.1689, 0.4344, 0.5], ["N", 0.7018, 0.8222, 0.8608], ["Si", 0.324, 0.0173, 0.2757], ["N", 0.9829, 0.5666, 0.9321], ["Si", 0.5095, 0.9504, 0.8292], ["N", 0.6538, 0.4979, 0.7123], ["Si", 0.7666, 0.7234, 0.8399], ["Si", 0.5882, 0.5057, 0.6608], ["Si", 0.8155, 0.1697, 0.3158], ["O", 0.2803, 0.2799, 0.7295], ["Si", 0.3018, 0.0318, 0.5212], ["O", 0.5471, 0.9318, 0.5636], ["O", 0.6299, 0.3017, 0.3662], ["O", 0.6557, 0.0356, 0.865], ["N", 0.6732, 0.6587, 0.6194], ["N", 0.7989, 0.0772, 0.7123], ["N", 0.0386, 0.0316, 0.7318], ["O", 0.8799, 0.8684, 0.3757], ["Si", 0.6152, 0.9883, 0.727], ["Si", 0.5505, 0.2587, 0.5736], ["Si", 0.9138, 0.2475, 0.6289], ["Si", 0.2606, 0.7058, 0.2915], ["Si", 0.7231, 0.459, 0.3445], ["N", 0.6725, 0.1879, 0.4591], ["O", 0.4585, 0.5296, 0.4679], ["N", 0.0273, 0.1988, 0.6535], ["N", 0.3382, 0.7003, 0.6123], ["Si", 0.5672, 0.2398, 0.3052], ["O", 0.5247, 0.9978, 0.3886], ["O", 0.9017, 0.1995, 0.5091], ["Si", 0.8095, 0.2489, 0.7201], ["Si", 0.7639, 0.8962, 0.2572], ["Si", 0.5432, 0.2377, 0.4602], ["N", 0.8888, 0.4893, 0.3342], ["N", 0.6319, 0.1621, 0.7334], ["Si", 0.7826, 0.8563, 0.422], ["Si", 0.0524, 0.2914, 0.5381], ["N", 0.7607, 0.7211, 0.4595], ["Si", 0.226, 0.7305, 0.8358], ["O", 0.9809, 0.719, 0.5163], ["N", 0.9427, 0.3869, 0.7546], ["O", 0.0343, 0.4154, 0.4086], ["O", 0.3366, 0.079, 0.7317], ["N", 0.1261, 0.7913, 0.8579], ["N", 0.3881, 0.7975, 0.8505], ["Si", 0.1968, 0.7282, 0.3952], ["O", 0.6115, 0.836, 0.229], ["O", 0.8999, 0.0565, 0.8149], ["O", 0.7673, 0.1022, 0.6121], ["Si", 0.0204, 0.4563, 0.3514], ["O", 0.3639, 0.677, 0.1893], ["Si", 0.1201, 0.5361, 0.7398], ["Si", 0.5742, 0.47, 0.7663], ["Si", 0.9802, 0.6681, 0.8815], ["O", 0.3741, 0.6532, 0.283], ["Si", 0.8201, 0.8058, 0.6001], ["O", 0.1849, 0.6727, 0.703], ["N", 0.5582, 0.3932, 0.6079], ["N", 0.4217, 0.5066, 0.6651], ["N", 0.9628, 0.7618, 0.292], ["Si", 0.9297, 0.052, 0.69], ["N", 0.4819, 0.8782, 0.6921], ["N", 0.1804, 0.6246, 0.3495], ["N", 0.8699, 0.4917, 0.232], ["O", 0.203, 0.4607, 0.72], ["O", 0.1328, 0.032, 0.8229], ["Si", 0.6174, 0.5489, 0.4686], ["O", 0.2241, 0.0322, 0.572], ["O", 0.0424, 0.782, 0.207], ["N", 0.4844, 0.1117, 0.6111], ["O", 0.2551, 0.8773, 0.6445], ["N", 0.1371, 0.6684, 0.4519], ["Si", 0.4043, 0.0408, 0.3802], ["N", 0.6923, 0.3495, 0.8965], ["O", 0.389, 0.7012, 0.5112], ["Si", 0.9951, 0.6601, 0.2488], ["O", 0.1843, 0.0195, 0.2567], ["N", 0.6122, 0.9294, 0.7845], ["O", 0.1062, 0.1875, 0.561], ["Si", 0.9771, 0.4345, 0.8151], ["N", 0.9478, 0.3262, 0.8656], ["Si", 0.3856, 0.5783, 0.6178], ["Si", 0.8686, 0.3957, 0.9022], ["N", 0.7114, 0.2245, 0.2853], ["O", 0.0082, 0.3544, 0.5848], ["N", 0.9268, 0.9468, 0.6331], ["Si", 0.3529, 0.5396, 0.5083], ["N", 0.8928, 0.5064, 0.8466], ["Si", 0.7328, 0.97, 0.83], ["Si", 0.2184, 0.1197, 0.7143], ["O", 0.739, 0.6057, 0.3628], ["Si", 0.3053, 0.0326, 0.6242], ["Si", 0.6794, 0.0701, 0.4158], ["O", 0.4642, 0.1544, 0.2434], ["Si", 0.8332, 0.7207, 0.5176], ["Si", 0.0639, 0.4838, 0.463], ["Si", 0.3884, 0.8005, 0.5555], ["N", 0.9065, 0.9384, 0.2252], ["Si", 0.4886, 0.1561, 0.7626], ["N", 0.6977, 0.247, 0.557], ["N", 0.2222, 0.1125, 0.6514], ["Si", 0.4687, 0.6827, 0.2333], ["Si", 0.8613, 0.3876, 0.28], ["O", 0.2559, 0.8897, 0.3888], ["Si", 0.6226, 0.086, 0.5898], ["N", 0.7121, 0.9465, 0.4376], ["O", 0.1776, 0.9538, 0.4786], ["Si", 0.9908, 0.985, 0.7925], ["O", 0.4503, 0.5148, 0.7643], ["Si", 0.7317, 0.494, 0.8614], ["O", 0.5171, 0.306, 0.7825], ["Si", 0.0889, 0.1129, 0.6161], ["O", 0.797, 0.1608, 0.3745], ["O", 0.8618, 0.3265, 0.6661], ["N", 0.4034, 0.1179, 0.3273], ["Si", 0.7946, 0.2655, 0.5049], ["O", 0.605, 0.406, 0.447], ["Si", 0.1403, 0.7922, 0.4944], ["O", 0.4104, 0.1356, 0.4266], ["O", 0.7199, 0.7679, 0.298], ["Si", 0.8334, 0.7507, 0.33], ["Si", 0.022, 0.8956, 0.2432], ["O", 0.7898, 0.027, 0.293], ["N", 0.6604, 0.5515, 0.8193], ["O", 0.1169, 0.6167, 0.2584], ["H", 0.2667, 0.6372, 0.1987], ["H", 0.5179, 0.1285, 0.2221], ["H", 0.5426, 0.5286, 0.2511], ["H", 0.7749, 0.4718, 0.2193], ["H", 0.6123, 0.7773, 0.8807], ["H", 0.6093, 0.2853, 0.9176], ["H", 0.1435, 0.9548, 0.8374], ["H", 0.9637, 0.2433, 0.8688]]}, "structure_after_r2scan": {"lattice_angstrom": [[10.97, 0.0, 0.0], [-5.485, 9.5, 0.0], [0.0, 0.0, 27.289]], "sites_fractional": [["W", 0.151, 0.6057, 0.0474], ["S", 0.815, 0.2754, 0.9879], ["S", 0.8117, 0.2695, 0.1041], ["W", 0.3111, 0.9394, 0.0451], ["S", 0.9781, 0.5959, 0.9933], ["S", 0.9795, 0.6067, 0.1032], ["W", 0.1462, 0.1067, 0.0462], ["S", 0.8107, 0.776, 0.9896], ["S", 0.8156, 0.7762, 0.1052], ["W", 0.314, 0.4397, 0.0473], ["S", 0.979, 0.1067, 0.9888], ["S", 0.9807, 0.1077, 0.1043], ["W", 0.4793, 0.7743, 0.0465], ["S", 0.1502, 0.4405, 0.9893], ["S", 0.1472, 0.4387, 0.1052], ["W", 0.4791, 0.2739, 0.0471], ["S", 0.1448, 0.9407, 0.9878], ["S", 0.1457, 0.9398, 0.1033], ["W", 0.6479, 0.6092, 0.0478], ["S", 0.3138, 0.2742, 0.9891], ["S", 0.3118, 0.2716, 0.1045], ["W", 0.8126, 0.9411, 0.0472], ["S", 0.481, 0.6071, 0.9895], ["S", 0.481, 0.6085, 0.1042], ["W", 0.6458, 0.1055, 0.0454], ["S", 0.3125, 0.7722, 0.9882], ["S", 0.3141, 0.7777, 0.1037], ["W", 0.8078, 0.4349, 0.0479], ["S", 0.4788, 0.1079, 0.9883], ["S", 0.4788, 0.1047, 0.1032], ["W", 0.9782, 0.7751, 0.0456], ["S", 0.645, 0.4433, 0.991], ["S", 0.6445, 0.4398, 0.1058], ["W", 0.9813, 0.2744, 0.0464], ["S", 0.646, 0.9385, 0.9886], ["S", 0.6453, 0.9409, 0.1041], ["N", 0.8268, 0.672, 0.8901], ["Si", 0.5819, 0.5437, 0.5742], ["O", 0.6276, 0.4191, 0.2927], ["N", 0.2899, 0.8757, 0.5324], ["O", 0.5089, 0.5584, 0.2276], ["N", 0.9759, 0.3373, 0.3056], ["N", 0.1516, 0.595, 0.8052], ["O", 0.4623, 0.0724, 0.8122], ["N", 0.6842, 0.5689, 0.5267], ["O", 0.8961, 0.8328, 0.8016], ["N", 0.4532, 0.2088, 0.5178], ["N", 0.4184, 0.5329, 0.5654], ["N", 0.3307, 0.8805, 0.2818], ["O", 0.9159, 0.4425, 0.4919], ["Si", 0.3443, 0.4584, 0.7227], ["Si", 0.3294, 0.8043, 0.6713], ["N", 0.1708, 0.4477, 0.501], ["N", 0.7092, 0.8367, 0.8621], ["Si", 0.3248, 0.024, 0.2759], ["N", 0.969, 0.5575, 0.9356], ["Si", 0.5183, 0.9687, 0.8314], ["N", 0.6585, 0.5107, 0.7125], ["Si", 0.7751, 0.738, 0.8419], ["Si", 0.5905, 0.5169, 0.6612], ["Si", 0.817, 0.1763, 0.316], ["O", 0.2857, 0.295, 0.7319], ["Si", 0.303, 0.0437, 0.5227], ["O", 0.5505, 0.9444, 0.5659], ["O", 0.6299, 0.3113, 0.3668], ["O", 0.6662, 0.0537, 0.8665], ["N", 0.6762, 0.6712, 0.6197], ["N", 0.8062, 0.0934, 0.714], ["N", 0.0456, 0.047, 0.7339], ["O", 0.882, 0.8784, 0.3754], ["Si", 0.6222, 0.0046, 0.7285], ["Si", 0.5525, 0.2707, 0.574], ["Si", 0.9196, 0.2628, 0.6308], ["Si", 0.2631, 0.7141, 0.291], ["Si", 0.725, 0.4677, 0.3447], ["N", 0.674, 0.1985, 0.4596], ["O", 0.4607, 0.5438, 0.4688], ["N", 0.0332, 0.2128, 0.6546], ["N", 0.3411, 0.7144, 0.6144], ["Si", 0.5679, 0.2475, 0.3054], ["O", 0.5242, 0.0069, 0.3896], ["O", 0.9037, 0.2116, 0.5107], ["Si", 0.8189, 0.2656, 0.7228], ["Si", 0.7639, 0.9019, 0.2571], ["Si", 0.5442, 0.2481, 0.4604], ["N", 0.8901, 0.4972, 0.3341], ["N", 0.6407, 0.1795, 0.7354], ["Si", 0.7851, 0.8679, 0.4217], ["Si", 0.0549, 0.3051, 0.5391], ["N", 0.7636, 0.7333, 0.4599], ["Si", 0.2352, 0.7444, 0.8419], ["O", 0.9827, 0.7324, 0.5171], ["N", 0.953, 0.4038, 0.7577], ["O", 0.0356, 0.4263, 0.4092], ["O", 0.3452, 0.0965, 0.7331], ["N", 0.134, 0.7978, 0.868], ["N", 0.3991, 0.8176, 0.8545], ["Si", 0.1978, 0.7382, 0.3949], ["O", 0.6105, 0.8385, 0.2293], ["O", 0.9071, 0.0715, 0.8167], ["O", 0.7715, 0.1188, 0.6144], ["Si", 0.022, 0.4646, 0.3514], ["O", 0.3671, 0.6659, 0.1879], ["Si", 0.1299, 0.554, 0.7433], ["Si", 0.5809, 0.4854, 0.7668], ["Si", 0.9816, 0.6731, 0.8862], ["O", 0.3734, 0.6573, 0.2825], ["Si", 0.823, 0.8188, 0.601], ["O", 0.1926, 0.6901, 0.7065], ["N", 0.5598, 0.4057, 0.6083], ["N", 0.4255, 0.5197, 0.6664], ["N", 0.9644, 0.7686, 0.2915], ["Si", 0.9368, 0.0678, 0.6918], ["N", 0.4894, 0.8972, 0.6928], ["N", 0.1819, 0.6337, 0.3494], ["N", 0.872, 0.4973, 0.2316], ["O", 0.2103, 0.4769, 0.723], ["O", 0.1438, 0.0555, 0.8251], ["Si", 0.6185, 0.5607, 0.4688], ["O", 0.227, 0.0464, 0.5739], ["O", 0.0412, 0.7868, 0.2061], ["N", 0.4878, 0.1255, 0.6123], ["O", 0.2584, 0.8912, 0.6465], ["N", 0.1384, 0.6803, 0.4523], ["Si", 0.4044, 0.0505, 0.3806], ["N", 0.6887, 0.3514, 0.8921], ["O", 0.3912, 0.715, 0.5129], ["Si", 0.9965, 0.6663, 0.2482], ["O", 0.1853, 0.0243, 0.2556], ["N", 0.6187, 0.9455, 0.7861], ["O", 0.1106, 0.2021, 0.562], ["Si", 0.9885, 0.4486, 0.8183], ["N", 0.9572, 0.3369, 0.868], ["Si", 0.3857, 0.59, 0.6193], ["Si", 0.862, 0.3924, 0.9019], ["N", 0.7121, 0.2312, 0.2861], ["O", 0.0119, 0.3685, 0.5862], ["N", 0.9325, 0.961, 0.6335], ["Si", 0.3551, 0.5534, 0.5094], ["N", 0.8996, 0.5164, 0.8493], ["Si", 0.7398, 0.9848, 0.8313], ["Si", 0.2255, 0.1356, 0.7159], ["O", 0.7422, 0.6148, 0.3635], ["Si", 0.3098, 0.0466, 0.626], ["Si", 0.6796, 0.0797, 0.4161], ["O", 0.4662, 0.1612, 0.2438], ["Si", 0.8338, 0.7313, 0.518], ["Si", 0.0648, 0.4955, 0.4635], ["Si", 0.391, 0.8141, 0.5573], ["N", 0.906, 0.9431, 0.2248], ["Si", 0.4967, 0.173, 0.7642], ["N", 0.6997, 0.2586, 0.5577], ["N", 0.2275, 0.1276, 0.6532], ["Si", 0.4709, 0.6826, 0.234], ["Si", 0.8619, 0.3939, 0.2802], ["O", 0.2552, 0.8999, 0.3888], ["Si", 0.626, 0.0996, 0.5917], ["N", 0.7125, 0.9559, 0.4383], ["O", 0.1792, 0.9665, 0.48], ["Si", 0.9997, 0.0021, 0.7947], ["O", 0.458, 0.5312, 0.7658], ["Si", 0.7359, 0.5037, 0.8602], ["O", 0.5238, 0.3224, 0.7846], ["Si", 0.0954, 0.1275, 0.617], ["O", 0.7975, 0.168, 0.3748], ["O", 0.8726, 0.3438, 0.669], ["N", 0.4032, 0.1263, 0.3274], ["Si", 0.7962, 0.2768, 0.5054], ["O", 0.6048, 0.4166, 0.448], ["Si", 0.1428, 0.8046, 0.495], ["O", 0.4113, 0.1461, 0.4269], ["O", 0.7218, 0.7749, 0.2984], ["Si", 0.8367, 0.7593, 0.3301], ["Si", 0.0221, 0.9009, 0.2426], ["O", 0.7899, 0.0331, 0.2929], ["N", 0.6714, 0.569, 0.8186], ["O", 0.1193, 0.625, 0.2579], ["H", 0.2706, 0.6312, 0.1973], ["H", 0.521, 0.1353, 0.2232], ["H", 0.5513, 0.5329, 0.2538], ["H", 0.7764, 0.4765, 0.2192], ["H", 0.6146, 0.789, 0.8795], ["H", 0.5981, 0.2775, 0.9075], ["H", 0.1575, 0.9836, 0.8413], ["H", 0.975, 0.2557, 0.8721]]}, "definitions": "The barrier for holes is the channel's valence edge less the insulator's, and that for electrons is the insulator's conduction edge less the channel's. By our own rule, the glass's valence edge passes over one filled level for every 20 anions, which in oxides usually puts it 0.2 to 0.7 eV under the highest, and with nitrogen can put it further. Its conduction edge passes over up to as many empty levels that are spread over fewer than ten atoms.", "run_times": ["r²SCAN and HSE06 on the channel in our DFT code, 2 runs (3 to 12 atoms): 22 to 28 s each on 16 vCPUs (AMD EPYC, Intel Xeon).", "melt, quench and vibrations of the glass with PET-MAD, 6 runs (125 atoms): 1,807 to 3,124 s each on 4 vCPUs (AMD EPYC).", "r²SCAN relaxation of the glass in our DFT code, 5 runs (125 atoms): 89 to 434 s each on 16 vCPUs (AMD EPYC).", "levels of the glass in our DFT code, once with HSE06 and twice with dielectric-dependent PBE0, 5 runs (125 atoms): 281 to 481 s each on 16 vCPUs (AMD EPYC, Intel Xeon).", "r²SCAN relaxation of the glass in our DFT code, with no result: 279 s on 16 vCPUs (AMD EPYC).", "melt and quench of the film with PET-MAD, 16 runs (149 atoms): 1,593 to 3,053 s each on 4 vCPUs (AMD EPYC, Intel Xeon).", "relaxation of the sheet on the film with PET-MAD and D3, 16 runs (185 atoms): 352 to 789 s each on 4 vCPUs (AMD EPYC, Intel Xeon).", "r²SCAN+rVV10 relaxation of the stack in our DFT code, 16 runs (185 atoms): 47 to 224 s each on 16 vCPUs (AMD EPYC, Intel Xeon)."]}